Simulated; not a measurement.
{"formula": "NbSe2Cl2", "space_group": "P-1", "property": "dielectric response", "method": {"name": "r²SCAN perturbation theory for the field, and r²SCAN+rVV10 finite displacements for the vibrations, at 0 K", "program": "dft", "known_error": "In our tests against measurements, in r²SCAN, electronic permittivities over 5, in transition metals' compounds, were typically 16% too high (12 crystals), and static ones under 20 in those compounds were 13% off (10, mostly measured at room temperature)."}, "notes": ["In our tests on crystals that have gaps under 1.5 eV and no Pb or Bi, the electronic permittivity was up to 40% off.", "The indices and the reflectance, at normal incidence, hold well below the gap and above the vibrations, and the polarisability is by Clausius and Mossotti's relation. A single permittivity is a mean over directions, and the single index and the reflectance follow from the mean electronic permittivity. The principal indices are listed lowest first, and the birefringence is their spread.", "Tensors have x along a and y in the plane of a and b, and a Born tensor is that of the atom at its site's listed position, with a row for each direction of the field. An element's sites are numbered in the structure's order.", "The listed frequencies are harmonic, at Γ and transverse, with each degenerate set given once. Stability away from Γ wasn't calculated.", "The remaining notes are on the crystal's structure and ground state.", "The gap in r²SCAN+rVV10 is typically 20 to 30% too narrow, by our tests."], "caution": "Some of these results are doubtful; see the notes after them.", "structure": {"cell": {"a": 6.346, "b": 6.54, "c": 7.294, "alpha": 66.94, "beta": 68.6, "gamma": 60.99}, "sites": [["Nb", "2i", 0.128, 0.2427, -0.0001], ["Se", "2i", 0.0837, 0.6048, 0.6672], ["Se", "2i", 0.2684, 0.4539, 0.1455], ["Cl", "2i", 0.1594, 0.9871, 0.7836], ["Cl", "2i", 0.4229, 0.8534, 0.2175]], "relaxed_in": "r²SCAN+rVV10", "starting_structure": "a measured one from the Crystallography Open Database"}, "values": {"static_permittivity": 7.02, "electronic_permittivity": 5.67, "ionic_permittivity": 1.35, "refractive_index": 2.38, "principal_refractive_indices": [2.132, 2.47, 2.523], "birefringence": 0.391, "reflectance_below_the_gap": 0.167, "electronic_polarisability_Å3_per_formula_unit": 17.3, "static_permittivity_tensor": [[8.41, 0.12, -0.28], [0.12, 7.8, -0.01], [-0.28, -0.01, 4.84]], "electronic_permittivity_tensor": [[6.13, 0.08, -0.03], [0.08, 6.34, 0.01], [-0.03, 0.01, 4.55]], "born_charges_e": [{"site": "Nb", "mean": 2.23, "tensor": [[2.9, 0.03, 0.08], [0.05, 2.72, 0], [-0.09, 0.06, 1.06]]}, {"site": "Se1", "mean": 0.06, "tensor": [[0.14, 0.03, -0.21], [0.04, 0.03, -0.08], [0.26, -0.09, 0.01]]}, {"site": "Se2", "mean": 0.01, "tensor": [[-0.23, -0.03, -0.16], [-0.05, 0.14, 0], [-0.53, -0.01, 0.11]]}, {"site": "Cl1", "mean": -1.14, "tensor": [[-1.39, -0.89, 0.09], [-0.89, -1.47, -0.19], [0.1, 0.02, -0.55]]}, {"site": "Cl2", "mean": -1.16, "tensor": [[-1.43, 0.85, 0.2], [0.86, -1.43, 0.27], [0.26, 0.02, -0.63]]}], "infrared_active_frequencies_cm-1": [86, 135, 144, 170, 177, 199, 215, 231, 257, 274, 295, 353], "permittivity_that_each_adds": [0.03, 0.01, 0.14, 0.02, 0.05, 0.07, 0.37, 0.01, 0.19, 0.4, 0.02, 0.02], "other_optical_frequencies_cm-1": [72, 97, 110, 134, 154, 162, 180, 216, 221, 244, 249, 266, 279, 280, 348], "highest_polar_longitudinal_frequency_cm-1": 355}, "ground_state": {"method": "r²SCAN+rVV10", "program": "dft", "energy_above_hull_meV_per_atom": 0, "magnetic_order": "none"}, "notes_on_the_results": {"notes": ["Light that passes straight through the layers has indices of 2.470 and 2.523, which differ by 0.053. The least direct gap is only 1.23 eV in r²SCAN+rVV10, whose gaps are usually too narrow, so the electronic permittivity and the figures that grow with it may be too large. In our tests r²SCAN's ε∞ was 7% above measurement in GaAs, but 29% in Cu₂O, whose band edge has d states.", "For a field straight across the layers the static permittivity is 4.84. Of the 1.35 that the ions add to the mean permittivity, 0.40 comes from the vibration at 274 cm⁻¹ (kinetic energy 71% Cl and 29% Nb), 0.37 from that at 215 cm⁻¹ (91% Cl) and 0.19 from that at 257 cm⁻¹ (54% Nb and 38% Se). The lowest vibration that adds 0.1 or more is at 144 cm⁻¹ (70% Cl and 26% Se), and adds 0.14. The polar vibrations' mean frequency, weighted by what each adds and taken over inverse squares, is 216 cm⁻¹. That leaves out those under 144 cm⁻¹, which together add only 0.04.", "The lowest optical vibration's kinetic energy is 89% Se and 11% Cl, and the highest one's 80% Se and 18% Nb.", "The structure's symmetry forbids piezoelectricity."]}, "run_times": {"this_property": ["r²SCAN+rVV10 finite-difference Γ-point phonons with their ground state (10 atoms, 100 k-points): 2.9 min on 16 vCPUs (Intel Xeon).", "r²SCAN DFPT permittivity and Born charges with their ground state (10 atoms, 100 k-points, further k-points of its own for the field's response): 3.0 min on 4 vCPUs (Intel Xeon 6975P-C).", "Together these used 58 vCPU-minutes."]}}